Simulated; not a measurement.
{"formula": "Na2Pd3O4", "space_group": "Immm", "property": "lattice thermal conductivity", "of": {"temperature_K": 600}, "method": {"name": "the phonons' Boltzmann equation with three-phonon, four-phonon and isotope scattering, and wave-like tunnelling between branches, on forces from r²SCAN", "program": "The DFT code, phono3py 4.13 and FourPhonon 1.3, with our own scripts for the force constants", "known_error": "In our test of r²SCAN near 300 K on 44 crystals that are bonded in three dimensions, it lay typically 13% above single crystals' measured values and 50% above polycrystals', and one in ten was off by a factor of 2."}, "notes": ["The crystal is taken as perfectly ordered, and any mixing of its elements on one kind of site, as in a solid solution, would usually lower the conductivity, and greatly if their masses differ widely.", "The conductivity is a mean over directions, for the perfect lattice as it is at 0 K, whether or not that survives to this temperature.", "The force constants were fitted to the forces in 132 randomly displaced supercells, with Born charges found by perturbation theory with r²SCAN.", "The strongest bonds set the cubic forces' share, which says little of a loosely held atom.", "The carriers' medians are weighted by the heat that each mode carries, and that of the free path needn't be the product of the other two. These medians follow whichever modes still carry the heat, so more scattering can raise them.", "The carriers' speed along a direction is only its part that way, and the figures that name no direction are of the mean.", "Branches are counted from the lowest at each wavevector.", "The phonons' mesh has 918 wavevectors, and a listed mode's share of the heat is that of all its equivalent wavevectors together. The modes nearest Γ also stand for the longer waves that the mesh misses, so their shares, and those of the lowest frequencies, depend on the mesh. The four-phonon rates are sampled at random, so the lifetime and share of a mode that is scattered mostly that way can be far off.", "Tunnelling between branches is in the conductivity, and is left out of the shares of the heat and of the medians.", "An element's sites are numbered in the order in which the structure lists them.", "Wavevectors q are in the reciprocal axes of the conventional cell."], "caution": "The crystal's structure or ground state is in some doubt; see the notes after the results.", "structure": {"cell": {"a": 3.056, "b": 5.467, "c": 13.136}, "sites": [["Na", "4i", 0, 0, 0.2018], ["Pd", "2b", 0, 0.5, 0.5], ["Pd", "4j", 0.5, 0, 0.3932], ["O", "8l", 0, 0.2464, 0.3842]], "relaxed_in": "r²SCAN", "starting_structure": "a calculated one from the Materials Project"}, "values": {"conductivity_W_per_m_K": 8.8, "conductivity_by_axis_W_per_m_K": {"a": 14, "b": 9.8, "c": 2.4}, "isotopically_pure_conductivity_W_per_m_K": 8.9, "conductivity_in_100_nm_grains_W_per_m_K": 6.8, "conductivity_by_axis_within_one_100_nm_grain_W_per_m_K": {"a": 11, "b": 7.3, "c": 1.8}, "frequency_below_which_heat_is_carried_in_100_nm_grains_cm-1": {"50%": 106, "90%": 202}, "percent_of_heat_by_the_lowest_three_branches_in_100_nm_grains": 59, "lattice_thermal_diffusivity_mm2_per_s": 2.7, "isochoric_heat_capacity_MJ_per_m3_K": 3.21, "heat_carriers": {"median_free_path_nm": 18, "median_speed_km_per_s": 3.0, "median_lifetime_ps": 5.6, "percent_of_heat_capacity_that_carries_half_the_heat": 2.8}, "heat_carriers_along_the_best_direction": {"median_speed_km_per_s": 2.4, "median_lifetime_ps": 4.8, "percent_of_heat_capacity_that_carries_half_the_heat": 2.7}, "heat_carriers_along_the_worst_direction": {"median_speed_km_per_s": 1.9, "median_lifetime_ps": 8.0, "percent_of_heat_capacity_that_carries_half_the_heat": 0.36}, "frequency_below_which_heat_is_carried_cm-1": {"50%": 93, "90%": 179}, "percent_of_heat_by_frequency_cm-1": {"0 to 50": 23, "50 to 75": 12, "75 to 100": 19, "100 to 125": 17, "125 to 150": 11, "150 to 175": 7, "175 to 200": 3, "200 to 225": 2, "225 to 250": 1, "over 250": 5}, "percent_of_heat_by_branch": {"1": 20, "2": 23, "3": 22, "4": 10, "5": 9, "6": 3, "7 to 27": 13}, "modes_that_carry_the_most_heat": [{"branch": 3, "at": "q = (0, 1/9, 0)", "equivalent_wavevectors": 2, "frequency_cm-1": 43, "speed_km_per_s": 6.3, "lifetime_ps": 40, "percent_of_heat": 2.6}, {"branch": 2, "at": "q = (1/17, 1/9, 0)", "equivalent_wavevectors": 4, "frequency_cm-1": 32, "speed_km_per_s": 3.4, "lifetime_ps": 66, "percent_of_heat": 2.2}, {"branch": 3, "at": "q = (1/17, 0, 0)", "equivalent_wavevectors": 2, "frequency_cm-1": 40, "speed_km_per_s": 6.2, "lifetime_ps": 36, "percent_of_heat": 2.1}, {"branch": 3, "at": "q = (0, 1/9, 1/3)", "equivalent_wavevectors": 4, "frequency_cm-1": 46, "speed_km_per_s": 5.1, "lifetime_ps": 18, "percent_of_heat": 1.5}, {"branch": 3, "at": "q = (1/17, 1/9, 1/3)", "equivalent_wavevectors": 8, "frequency_cm-1": 60, "speed_km_per_s": 5.3, "lifetime_ps": 6.9, "percent_of_heat": 1.1}, {"branch": 1, "at": "q = (1/17, 1/9, 1/3)", "equivalent_wavevectors": 8, "frequency_cm-1": 34, "speed_km_per_s": 2.8, "lifetime_ps": 24, "percent_of_heat": 1.1}, {"branch": 2, "at": "q = (0, 1/9, 2/3)", "equivalent_wavevectors": 4, "frequency_cm-1": 44, "speed_km_per_s": 4.9, "lifetime_ps": 14, "percent_of_heat": 0.8}, {"branch": 2, "at": "q = (2/17, 2/9, 1/3)", "equivalent_wavevectors": 8, "frequency_cm-1": 67, "speed_km_per_s": 3.4, "lifetime_ps": 15, "percent_of_heat": 0.8}], "heat_capacity_weighted_anharmonic_linewidth_percent_of_frequency": 2.4, "cubic_forces_at_classical_thermal_displacements_percent_of_harmonic": 23, "four_phonon_percent_of_heat_carrying_phonons_scattering": 15, "tunnelling_percent_of_conductivity": 3}, "ground_state": {"method": "r²SCAN", "program": "dft", "energy_above_hull_meV_per_atom": 0, "magnetic_order": "none"}, "notes_on_the_results": {"notes": ["The conductivity would be 20% higher without four-phonon scattering, and 2% lower in the relaxation-time approximation.", "Our own correction for the longest sound waves, which phono3py's mesh samples poorly, gives 7% of the conductivity.", "The grains' walls are taken to scatter every phonon. The conductivity in grains includes 0.24 W/(m K) of tunnelling, which was calculated again with the walls' scattering added to the modes' widths. The values by axis within one grain include tunnelling.", "By the fitted force constants, the lowest optical mode at Γ is 78 cm⁻¹, moving the atoms mostly along a, with 78% of its kinetic energy on Pd (78% on Pd2) and 18% on O; and the lowest mode of the waves that double the cell, at the zone-boundary point q = (0, 0, 1), is 26 cm⁻¹, moving the atoms mostly along b, with 80% of its kinetic energy on Pd (52% on Pd2 and 27% on Pd1) and 15% on O. Under 40 cm⁻¹ the fit can be off by tens of cm⁻¹, and can hide a weak instability. A mode can be low because its atoms are heavy, so these shares needn't show which atom is held most loosely.", "A separate calculation of its harmonic spectrum, by frozen waves, found no imaginary mode at its own wavevectors.", "The remaining notes are on the crystal's structure and ground state.", "In our tests on compounds of Rh, Ir, Pd, Pt or Au with oxygen or a halogen, so narrow a gap in r²SCAN was typically 45 to 65% narrower than HSE06's, which may itself be too wide."]}, "run_times": {"this_property": ["Drawing of randomly displaced supercells: 2 s on 4 vCPUs (AMD EPYC).", "r²SCAN single point, 64 runs: from 7 s (45 atoms, 12 k-points) to 28 s (45 atoms, 36 k-points) on 16 vCPUs (AMD EPYC), summing to 12 min.", "r²SCAN single point, 72 runs: from 13 s (27 atoms, 12 k-points) to 34 s (36 atoms, 18 k-points) on 4 vCPUs (AMD EPYC), summing to 28 min.", "r²SCAN DFPT permittivity and Born charges with their ground state (9 atoms, 432 k-points, further k-points of its own for the field's response): 51 s on 16 vCPUs (AMD EPYC).", "phono3py and FourPhonon, phonon Boltzmann transport with three-phonon scattering and randomly sampled four-phonon processes, after a fit of force constants to given forces (9 atoms, 918 three-phonon q-points): 3.6 min on 16 vCPUs (AMD EPYC).", "Together these used 6.2 vCPU-hours."]}}